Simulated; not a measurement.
{"formula": "CsRbMn2Cl6", "space_group": "P6_3/mmc", "property": "orbital make-up of the electronic states", "method": {"name": "r²SCAN+U+rVV10 (U = 1.7 eV on Mn), with Löwdin's projections of the states", "program": "our DFT code", "known_error": "In our tests on eleven compounds of Cr to Ni, VASP's U, which acts on other orbitals than our DFT code's, gave the d states 1 to 9 points more of the valence edge, in one made the lowest empty state another band's, and moved the d states' centre up by up to 0.4 eV and the anion's p down by up to 0.6 in the five where those were compared, while another choice of orbitals often changes a share by 10 to 60% of itself."}, "notes": ["Our DFT code projects the states on free atoms' orbitals, made orthogonal by Löwdin's method, and our own script averages over energy, so counts and shares are approximate.", "A shell's centre is the mean energy of the middle 80% of its filled states, over all its element's atoms, and its marks are the means around their 10% and 90% points. Its count includes its share of the bonds, so a formally empty shell has one too.", "Energies are from the valence-band top, and states are counted down to −12 eV, or −17 for Cs 5p, Rb 4p and Cl 3p. A shell may have gaps between its marks, so its centre is a mean and needn't be a level. Weight in a distant band can pull a mark far out, and the centre too.", "The U lowers the filled states of the shell that it acts on and raises the empty ones, so these figures depend on its size.", "The shares of the highest filled and the lowest empty state are means over any states that are degenerate with them. Those within 0.3 eV can differ, since a flatter band nearby can outweigh that state.", "The rest of the states lies in shells that aren't named, such as most elements' outer s, or in no orbital, as between the atoms. Most metals' empty p shells aren't projected on, so their neighbours' counts and shares take in part of that weight.", "The empty d shell of Cs isn't projected on, so the other atoms' shares take in part of that weight.", "These states are calculated without spin–orbit coupling, which would split Cs 5p and Rb 4p.", "The remaining notes are on the crystal's structure and ground state.", "In our tests on five chlorides and bromides, the gap in r²SCAN with a U was up to 1.5 eV too narrow.", "r²SCAN+U+rVV10 can choose the wrong magnetic order, or give one to a crystal that really has none."], "values": {"filled_shells": {"Cs 5p": {"electrons_per_atom": 6.0, "centre_eV": -6.54, "lower_mark_eV": -6.6, "upper_mark_eV": -6.1}, "Rb 4p": {"electrons_per_atom": 6.0, "centre_eV": -9.26, "lower_mark_eV": -9.3, "upper_mark_eV": -9.2}, "Mn 3d": {"electrons_per_atom": 5.2, "centre_eV": -2.6, "lower_mark_eV": -3.9, "upper_mark_eV": -0.5}, "Cl 3p": {"electrons_per_atom": 5.7, "centre_eV": -2.04, "lower_mark_eV": -3.8, "upper_mark_eV": -0.8}}, "shares_within_0.3_eV_of_the_valence_band_top_percent": {"Cl 3p": 62, "Mn 3d": 36, "the rest": 2}, "shares_within_0.3_eV_of_the_conduction_band_bottom_percent": {"Mn 3d": 91, "Cl 3p": 3, "the rest": 7}, "shares_of_the_highest_filled_state_percent": {"Cl 3p": 65, "Mn 3d": 33, "the rest": 2}, "shares_of_the_lowest_empty_state_percent": {"Mn 3d": 87, "Cl 3p": 3, "the rest": 10}}, "structure": {"cell": {"a": 14.351, "c": 11.976}, "sites": [["Cs", "2c", "1/3", "2/3", 0.25], ["Cs", "6g", 0.5, 0, 0], ["Rb", "2a", 0, 0, 0], ["Rb", "6h", 0.8342, 0.6684, 0.25], ["Mn", "4f", "1/3", "2/3", 0.618], ["Mn", "12k", 0.1657, 0.3314, 0.1183], ["Cl", "6h", 0.0851, 0.1702, 0.25], ["Cl", "6h", 0.5864, 0.1728, 0.25], ["Cl", "12i", 0.2465, 0, 0], ["Cl", "12j", 0.0839, 0.4102, 0.25], ["Cl", "12k", 0.249, 0.498, 0.5016]], "relaxed_in": "r²SCAN+U+rVV10 (U = 1.7 eV on Mn)", "starting_structure": "a calculated one from the Materials Project"}, "ground_state": {"method": "r²SCAN+U+rVV10", "program": "our DFT code", "energy_above_hull_meV_per_atom": 0, "magnetic_order": "antiferromagnetic"}, "notes_on_the_results": {"notes": ["The highest energy at which Cs 5p holds most of the states is −6.44 eV, and the next band begins 1.75 eV above that. The highest energy at which Rb 4p holds most of the states is −9.19 eV, and the next band begins 2.50 eV above that."]}, "run_times": {"this_property": ["Our DFT code, r²SCAN+U+rVV10 single point with density of states (80 atoms, 3×3×3 k-mesh, 5×5×5 k-mesh for the density of states, spin-polarised): 14 min on 32 vCPUs (AMD EPYC)."]}}